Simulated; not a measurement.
{"formula": "C11H9AgCl4N2O2", "space_group": "P2_1", "property": "band gap", "method": {"name": "HSE06, without phonons or spin–orbit coupling, but for the values that name the coupling", "program": "dft", "known_error": ""}, "notes": ["Coordinates of k are in the reciprocal axes of the conventional cell."], "values": {"band_gap_eV": 3.53, "gap_type": "direct", "valence_top_at": "zone-boundary point k = (0, 0, 0.5)", "conduction_bottom_at": "zone-boundary point k = (0, 0, 0.5)", "least_direct_gap_eV": 3.53, "band_gap_with_spin_orbit_eV": 3.52}, "structure": {"cell": {"a": 8.328, "b": 5.549, "c": 14.834, "beta": 102}, "sites": [["Ag", "2a", 0.0819, -0.0022, 0.1148], ["C", "2a", 0.0363, 0.1083, 0.7386], ["C", "2a", 0.0615, 0.4513, 0.6457], ["C", "2a", 0.066, 0.2885, 0.1991], ["C", "2a", 0.1075, 0.9392, 0.393], ["C", "2a", 0.1352, 0.2861, 0.7122], ["C", "2a", 0.1323, 0.5941, 0.3001], ["C", "2a", 0.2061, 0.7593, 0.367], ["C", "2a", 0.2308, 0.8506, 0.8545], ["C", "2a", 0.259, 0.6112, 0.0656], ["C", "2a", 0.313, 0.3829, 0.0244], ["C", "2a", 0.3582, 0.3063, 0.276], ["O", "2a", 0.1054, 0.6627, 0.0449], ["O", "2a", 0.3629, 0.7392, 0.1165], ["N", "2a", 0.0713, 0.9177, 0.7995], ["N", "2a", 0.1899, 0.3955, 0.2599], ["H", "2a", 0.2125, 0.6816, 0.8878], ["H", "2a", 0.2093, 0.2937, 0.9798], ["H", "2a", 0.2761, -0.0133, 0.9064], ["H", "2a", 0.3188, 0.8251, 0.8105], ["H", "2a", 0.3558, 0.1408, 0.2361], ["H", "2a", 0.3674, 0.2581, 0.0794], ["H", "2a", 0.4081, 0.4231, 0.9856], ["H", "2a", 0.4031, 0.2671, 0.3487], ["H", "2a", 0.4366, 0.4396, 0.2527], ["Cl", "2a", 0.18, 0.6704, 0.6101], ["Cl", "2a", 0.1927, 0.1506, 0.4736], ["Cl", "2a", 0.3394, 0.3022, 0.7619], ["Cl", "2a", 0.41, 0.7404, 0.4187]], "relaxed_in": "r²SCAN+rVV10", "starting_structure": "a measured one from the Crystallography Open Database"}, "ground_state": {"method": "r²SCAN+rVV10", "program": "dft", "energy_above_hull_meV_per_atom": 335, "band_gap_eV": 2.52, "magnetic_order": "none"}, "notes_on_the_results": {"notes": ["The conduction bands are as low at the zone-boundary point k = (0.5, 0, −0.5), to within 0.01 eV.", "The gap with spin–orbit coupling is HSE06's, less the 0.01 eV that the coupling takes from the gap in r²SCAN on this structure."]}, "run_times": {"this_property": ["HSE06 single point with band energies (58 atoms, 18 k-points, bands at 8 k-points): 96 s on 32 vCPUs (Intel Xeon).", "r²SCAN single point, 2 runs (58 atoms): 17 s (18 k-points) and 29 s (60 k-points) on 16 vCPUs (Intel Xeon).", "r²SCAN single point with band energies, 2 runs (58 atoms, 18 k-points): 22 s (bands at 18 k-points) and 78 s (bands at 43 k-points) on 16 vCPUs (Intel Xeon).", "r²SCAN+SOC single point with band energies (58 atoms, 18 k-points, with a search for the band edges over many further k-points): 3.5 min on 16 vCPUs (AMD EPYC).", "Together these used 2.4 vCPU-hours.", "Of these, the runs added for a study of the band edges with spin–orbit coupling (methods run: r²SCAN, r²SCAN+SOC) used 95 vCPU-minutes.", "A calculation may also rest on runs that weren't added for it."]}}